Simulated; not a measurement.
{"material": "amorphous Sb₅₃Te₂₆Se₂₁", "family": "infrared chalcogenide glasses", "design": {"base": "Sb", "second": "Te", "second_percent": 26, "third": "Se", "third_percent": 21, "fourth": null, "fourth_percent": 0}, "nominal_atomic_percent": {"Sb": 53.0, "Se": 21.0, "Te": 26.0}, "method": "One cell of this glass, which learned potentials quenched from the melt and DFT then relaxed. One cell's values scatter about the glass's. The melts were cooled under a load, which was chosen to bring six trial glasses near their measured densities. So fast a quench leaves more disorder than a real glass has, and the composition may really crystallise or unmix. VASP then calculated the cells in r²SCAN+rVV10 at one k-point, without spin. A cell counts as relaxed if no force is over 0.15 eV/Å. A learned potential proposes how the ions follow a strain or a field, and directions in which it slides are pinned. That can leave one cell's modulus a fifth too high. The moduli are Voigt's averages, an upper bound. Neighbours are counted within 0.4 Å of the sum of their covalent radii but not across four-membered rings, and their means are over the atoms. The mean bond length averages each kind of bond's median. The formation energy is from the elements' crystals and molecules, whose runs had their own cutoff and k-meshes, with no correction. The electrons' responses are plain r²SCAN's. The spectrum is of independent electrons on a finer mesh, with the empty bands raised by HSE06's shift. Tauc's line is fitted where α is 100,000 to 400,000 per cm. The index is at 1550 nm, from that spectrum alone. The index leaves out the defects' absorption, below the Tauc gap or under 0.25 eV in r²SCAN. A nearly gapless cell's index can be a fifth from the others'.", "check_against_measurements": {"summary": "Against measurements on chalcogenide films and glasses, this method's mean error, and its root-mean-square error in a change, were: density 3% low and 4% (32 cases, and 1 with no value); Young's modulus 14% low and 20% (32 cases); index 7% high and 11% (18 cases); dielectric constant κ 4% high and 24% (8 cases, and 2 with no value); Tauc gap 22% low and 29% (27 cases). Over amorphous materials of all sorts, they were 1% high and 2% for 50 bond lengths, and 1% high and 13% for 53 coordination numbers. Between like materials the Tauc gap did no better than predicting no change. There were too few cases to judge dielectric constant κ. No formation energy or thermal conductivity was compared.", "properties": {"density": {"bar": "met", "least_change_taken_as_resolved": "10%"}, "Young's modulus": {"bar": "missed, with an error in a change of 20%, against a bar of 13% and 44% for predicting no change", "least_change_taken_as_resolved": "22%"}, "refractive index": {"bar": "missed, with an error in a change of 11%, against a bar of 3.5% and 22% for predicting no change", "least_change_taken_as_resolved": "13%"}, "mean bond length": {"bar": "missed, with an error in a change of 2.7% among films, against a bar of 2% and 22% for predicting no change", "least_change_taken_as_resolved": "4%"}, "mean coordination number": {"bar": "missed, with an error in a change of 13% (15% among films), against a bar of 10% and 69% for predicting no change", "least_change_taken_as_resolved": "17%"}}, "failed": {"Tauc gap, between like materials": "an error in a change of 29%, against a bar of 9% and 24% for predicting no change"}}, "atoms_in_the_cell": {"Sb": 54, "Se": 21, "Te": 26}, "density_g_per_cm3": 5.78, "youngs_modulus_gpa": 22.786, "mean_coordination": 2.693, "mean_bond_length_angstrom": 2.827, "formation_energy_ev_per_atom": -0.029, "static_dielectric_constant": 40.945, "refractive_index": 4.966, "tauc_gap_ev": 0.53, "bulk_modulus_gpa": 18.682, "shear_modulus_gpa": 8.786, "electronic_dielectric_constant": 20.408, "hse06_gap_between_levels_at_gamma_ev": 0.639, "failures": [], "structure_from_the_learned_potential": {"cubic_cell_side_angstrom": 14.695, "positions_angstrom": {"Sb": [[6.113, 5.585, 5.95], [5.896, 1.048, 6.639], [13.099, 2.337, 9.751], [3.829, 7.523, 14.145], [10.204, 8.412, 13.882], [7.547, 4.886, 2.063], [6.989, 2.16, 12.847], [0.108, 11.226, 12.621], [7.196, 12.023, 2.972], [14.107, 14.664, 0.24], [3.441, 6.72, 7.915], [1.349, 12.873, 3.548], [9.695, 5.978, 6.08], [1.054, 7.014, 11.368], [9.234, 10.774, 4.673], [4.615, 0.523, 12.277], [10.373, 13.376, 5.016], [2.806, 1.942, 2.052], [10.866, 10.662, 2.29], [10.302, 1.579, 6.827], [9.542, 3.974, 10.693], [8.385, 14.354, 12.641], [11.95, 6.021, 1.791], [11.155, 3.942, 8.26], [5.655, 9.077, 2.484], [13.458, 4.02, 6.069], [11.283, 8.813, 6.968], [9.062, 8.721, 10.391], [3.984, 11.861, 6.39], [1.345, 5.129, 4.993], [14.155, 10.663, 9.829], [13.985, 14.516, 6.717], [2.696, 2.698, 5.827], [13.813, 8.142, 5.615], [5.515, 5.835, 12.354], [10.297, 1.175, 11.062], [3.764, 11.533, 14.422], [14.081, 3.874, 13.41], [1.902, 9.121, 8.739], [1.676, 4.649, 2.164], [11.685, 11.424, 8.219], [9.702, 0.025, 1.116], [0.773, 0.237, 10.752], [12.045, 7.025, 9.172], [6.4, 13.597, 10.666], [6.759, 3.907, 10.011], [6.108, 2.601, 0.878], [8.791, 12.218, 8.623], [9.816, 3.767, 13.843], [13.949, 8.177, 1.388], [2.558, 8.282, 4.78], [1.087, 10.29, 6.251], [5.651, 8.52, 8.667], [3.139, 1.735, 9.973]], "Se": [[12.067, 1.946, 4.951], [8.343, 9.706, 8.033], [12.877, 8.645, 11.024], [11.92, 14.643, 8.321], [0.209, 2.314, 7.802], [12.537, 9.618, 14.408], [11.661, 1.813, 13.225], [4.673, 3.535, 7.408], [6.597, 8.528, 11.213], [1.011, 5.973, 13.781], [0.653, 13.186, 8.546], [11.911, 5.967, 4.608], [4.512, 2.52, 3.963], [1.06, 12.698, 0.893], [7.367, 5.96, 8.324], [12.683, 12.088, 5.838], [2.719, 8.906, 12.241], [3.862, 13.169, 3.935], [7.96, 7.489, 4.934], [14.158, 4.483, 10.84], [13.317, 9.743, 3.368]], "Te": [[4.126, 10.863, 9.337], [8.096, 3.633, 5.119], [10.113, 3.066, 1.876], [3.542, 14.635, 7.78], [7.966, 0.102, 3.345], [7.789, 6.116, 14.125], [2.359, 12.852, 11.902], [4.96, 6.289, 2.641], [1.278, 1.639, 13.507], [5.941, 9.483, 14.309], [6.724, 12.788, 6.306], [13.709, 3.694, 1.916], [12.889, 13.293, 12.762], [9.493, 8.117, 1.896], [4.125, 3.927, 14.041], [9.88, 11.259, 11.277], [7.444, 0.999, 9.052], [11.702, 5.979, 13.466], [0.643, 0.96, 3.616], [5.301, 13.67, 0.332], [5.111, 9.262, 5.639], [3.139, 5.319, 10.349], [14.555, 6.422, 7.994], [8.716, 11.815, 0.543], [2.877, 9.712, 2.193], [11.912, 13.69, 2.609]]}}, "structure_relaxed_by_dft": {"cubic_cell_side_angstrom": 14.915, "positions_angstrom": {"Sb": [[5.766, 5.456, 6.41], [5.933, 1.065, 6.829], [13.314, 2.139, 9.904], [3.748, 7.736, 14.102], [10.316, 8.363, 14.2], [7.279, 5.157, 1.994], [7.109, 2.112, 13.055], [0.265, 11.258, 13.189], [7.242, 12.337, 3.055], [14.278, 0.123, 0.209], [3.703, 7.02, 7.95], [1.31, 13.139, 3.622], [9.554, 5.854, 6.288], [0.84, 6.907, 11.456], [9.489, 11.138, 4.498], [4.794, 0.431, 12.435], [10.615, 13.74, 4.946], [2.834, 2.013, 2.074], [10.998, 10.976, 2.041], [10.497, 1.69, 6.879], [9.734, 4.04, 10.903], [8.622, 14.557, 12.711], [12.055, 5.978, 2.05], [11.421, 3.929, 8.498], [5.584, 9.285, 2.349], [13.65, 4.145, 6.251], [11.595, 8.924, 6.797], [9.337, 9.007, 10.281], [4.068, 12.169, 6.368], [1.417, 4.916, 5.192], [14.43, 10.845, 10.389], [14.381, 14.893, 6.929], [2.712, 2.44, 5.872], [14.119, 8.268, 5.525], [5.426, 5.977, 12.35], [10.568, 1.255, 11.288], [3.643, 11.932, 14.878], [14.268, 3.895, 13.546], [1.717, 9.347, 9.004], [1.512, 4.652, 2.316], [12.553, 11.383, 7.871], [9.665, 0.242, 1.089], [0.802, 0.013, 10.91], [12.271, 7.224, 9.141], [6.62, 13.915, 10.674], [6.921, 3.808, 10.227], [5.974, 2.79, 0.776], [9.955, 12.417, 8.713], [9.873, 3.809, 14.079], [14.115, 8.084, 1.522], [2.721, 8.471, 5.066], [1.035, 10.414, 6.4], [5.854, 8.839, 8.742], [3.1, 1.697, 10.322]], "Se": [[12.478, 1.88, 5.17], [8.534, 10.287, 8.126], [13.132, 8.608, 11.199], [12.344, 14.826, 8.531], [0.323, 2.336, 8.041], [12.85, 9.308, 14.511], [11.724, 1.81, 13.59], [4.526, 3.411, 7.717], [6.993, 8.598, 11.281], [0.959, 5.975, 13.919], [0.834, 13.337, 8.765], [12.04, 5.917, 4.816], [4.518, 2.669, 3.97], [1.104, 13.168, 0.98], [7.416, 5.828, 8.436], [12.946, 12.571, 5.554], [2.391, 9.007, 12.298], [3.823, 13.496, 4.034], [7.898, 7.286, 5.033], [14.241, 4.499, 11.002], [13.498, 9.841, 3.344]], "Te": [[4.115, 10.926, 9.487], [8.49, 3.356, 5.453], [9.928, 3.087, 1.937], [3.98, 14.689, 8.434], [7.925, 0.183, 3.322], [7.807, 6.214, 14.322], [2.476, 12.894, 12.263], [4.789, 6.576, 2.321], [1.299, 1.72, 13.708], [5.729, 9.788, 14.384], [6.777, 13.078, 6.369], [13.819, 3.688, 1.964], [13.223, 13.374, 13.104], [9.717, 8.343, 2.025], [4.082, 3.981, 13.973], [10.22, 11.492, 11.403], [7.743, 1.135, 9.089], [11.781, 5.959, 13.824], [0.679, 1.011, 3.691], [5.326, 14.003, 0.313], [5.272, 9.623, 5.669], [3.207, 5.464, 10.309], [14.774, 6.501, 8.057], [8.687, 12.082, 0.556], [2.772, 9.821, 2.448], [11.949, 14.133, 2.473]]}}, "run_times": ["melt and quench on a learned NEP in LAMMPS, and an anneal on PET-MAD-S 1.6, 6 runs (99 to 101 atoms): 640 to 1,276 s each on 4 vCPUs (AMD EPYC, Intel Xeon).", "r²SCAN+rVV10 relaxation in VASP, 6 runs (99 to 101 atoms): 903 to 3,785 s each on 16 vCPUs (AMD EPYC, Intel Xeon).", "r²SCAN response to a field in VASP, 3 runs (99 to 101 atoms): 4,067 to 4,392 s each on 16 vCPUs (AMD EPYC).", "r²SCAN+rVV10 force constants in VASP, 3 runs (99 to 101 atoms): 530 to 702 s each on 16 vCPUs (AMD EPYC, Intel Xeon).", "r²SCAN+rVV10 elastic constants in VASP, 6 runs (99 to 101 atoms): 932 to 2,011 s each on 16 vCPUs (AMD EPYC, Intel Xeon).", "HSE06 levels in VASP, 4 runs (99 to 101 atoms): 142 to 307 s each on 16 vCPUs (AMD EPYC, Intel Xeon).", "r²SCAN optical spectrum in VASP, 4 runs (99 to 101 atoms): 467 to 962 s each on 16 vCPUs (AMD EPYC, Intel Xeon).", "r²SCAN response to a field in VASP, with no result: 6,568 s on 16 vCPUs (AMD EPYC)."]}